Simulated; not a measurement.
{"formula": "MgIr2O6", "space_group": "P4_2/mnm", "property": "surface energy and work function", "of": {"face": "(1 1 0)", "termination": "2 O, with O at 0.08 Å beneath it as cut"}, "method": {"name": "r²SCAN on a slab", "program": "dft", "known_error": "In our r²SCAN tests on four faces of Fe and Ni, work functions were 0.25 to 1.0 eV too low, and Fe's mean surface energy matched measurement; other magnets' are untested."}, "notes": ["The slab was started in the crystal's magnetic order, and no other was tried at the face.", "The surface stress is rough: in our test on one face of a metal, it went from 0.8 to 1.9 N/m with the mesh and the thickness.", "The moments are sizes, for each element's outermost atoms, however deep those lie. Each is within a sphere whose radius is about 0.4 of its atom's shortest bond, so a change in that bond at the face changes the value by that alone.", "The cut breaks 6.7 Ir–O (1.92 Å) and 3.4 Mg–O (2.00 Å) bonds per nm², for the two new faces together.", "The slab is bare and stoichiometric. A learned potential (PET-OMat) chose its cut and starting positions, from which r²SCAN relaxed it. A reconstruction may have been missed, and no other thickness was tried.", "The values leave out spin–orbit coupling.", "The remaining notes are on the crystal's structure and ground state.", "Without a U, r²SCAN can turn an insulating oxide or halide with moments into a metal.", "The magnetic orders were compared without spin–orbit coupling, which is strong on Ir, and can change which is lowest.", "r²SCAN can give a metal moments that are too large, or that the real one lacks, and can choose the wrong order."], "caution": "The crystal's structure or ground state is in some doubt; see the notes after the results.", "values": {"surface_energy_J_per_m2": 1.31, "work_function_eV": 6.16, "tensile_surface_stress_averaged_over_directions_N_per_m": 1.1, "outer_atoms_move_out_from_slab_middle_A": {"O": 0.07}, "moment_within_spheres_of_topmost_atoms_μB": {"Ir": 0.48}, "their_moment_within_spheres_in_the_crystal_μB": {"Ir": 0.38}}, "structure": {"cell": {"a": 4.519, "c": 9.289}, "sites": [["Mg", "2a", 0, 0, 0], ["Ir", "4e", 0, 0, 0.3318], ["O", "4f", 0.3137, 0.3137, 0], ["O", "8j", 0.3008, 0.3008, 0.3306]], "relaxed_in": "r²SCAN", "starting_structure": "a guess, made by putting other elements into another crystal's structure, and relaxing or resizing it with learned potentials", "slab": {"atoms": 72, "thickness_A": 12.8, "surface_cell": {"a": 6.39, "b": 9.29, "gamma": 90.0}}}, "ground_state": {"method": "r²SCAN", "program": "dft", "energy_above_hull_meV_per_atom": 0, "magnetic_order": "antiferromagnetic"}, "notes_on_the_results": {"notes": ["The remaining notes are on the crystal's structure and ground state.", "Spin–orbit coupling takes the ground state's density of states at the Fermi level from 0.22 to 0.16 per eV per atom.", "By the formula's charges, its Ir has four 5d electrons, and in an octahedron spin–orbit coupling usually leaves such an ion with no moment (J = 0). So the real crystal may well have no moments on Ir, and no order of them. In our tests K₂OsBr₆ and Ba₂YIrO₆ kept their moments even with the coupling, though both are really non-magnetic (Warzanowski et al., doi:10.1103/PhysRevB.108.125120, 2023; and Hammerath et al., arXiv:1707.06027, 2017).", "Spin–orbit coupling takes the ground state's largest spin moment from 0.38 to 0.14 μB."]}, "run_times": {"this_property": ["The learned potential PET-OMat, first guess at the structure, which DFT may not use (18 atoms): 10 s on 4 vCPUs (AMD EPYC).", "The learned potential PET-OMat, screening and relaxations of candidate slabs, 4 runs: from 90 s (at most 96 atoms, 1 face) to 6.1 min (at most 96 atoms, 10 faces) on 16 vCPUs (AMD EPYC), summing to 14 min.", "r²SCAN relaxation in a fixed cell, 5 runs (spin-polarised, cell with vacuum): from 63 s (36 atoms, 64 k-points, 5 steps) to 5.6 min (72 atoms, 32 k-points, 8 steps) on 16 vCPUs (AMD EPYC), summing to 18 min.", "r²SCAN single point, 8 runs (spin-polarised): from 36 s (18 atoms, 1,008 k-points) to 5.7 min (72 atoms, 72 k-points, cell with vacuum) on 16 vCPUs (AMD EPYC), summing to 21 min.", "Together these used 14 vCPU-hours.", "These runs were for 4 cuts of its faces together."]}}